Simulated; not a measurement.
{"formula": "UO2", "space_group": "Fm-3m", "property": "the elastic constants, and the bulk, shear and Young's moduli", "method": {"name": "small strains, starting from the crystal as relaxed in r²SCAN+U (U = 1 eV on uranium)", "program": "our DFT code", "run_in": "r²SCAN+U", "as_run": ["Our DFT code strained the relaxed crystal, in r²SCAN+U."], "in_general": "The cell is strained slightly along each independent direction, its atoms are relaxed, and the elastic constants are read from the stresses, in the ground state's own method and magnetic order. The moduli are Hill's means for a dense polycrystal at 0 K. They say how a perfect crystal gives at first, and nothing of when it yields or breaks. Our DFT code, VASP or ABINIT gives the forces and stresses, and our own scripts fit the constants to them. Outside our DFT code they also relax the atoms, and they correct VASP's stress for its cutoff.", "caveats": ["A shear can turn the partly filled f orbitals, and so soften the crystal far more here than it really does, or even make it seem unstable."]}, "notes": ["Our DFT code strained the relaxed crystal, in r²SCAN+U.", "A shear can turn the partly filled f orbitals, and so soften the crystal far more here than it really does, or even make it seem unstable."], "values": {"bulk_modulus_in_GPa": 204, "shear_modulus_in_GPa": 87, "Young's_modulus_in_GPa": 228}, "structure": {"cell": {"a": 5.486}, "sites": [["U", "4a", 0, 0, 0], ["O", "8c", 0.25, 0.25, 0.25]], "relaxed_in": "r²SCAN+U (U = 1 eV on uranium)", "starting_structure": "a measured one from the Crystallography Open Database"}, "notes_on_the_results": {"notes": ["Elastic constants in GPa (atoms relaxed under strains of about 1%, averaged over magnetic domains): C₁₁ = 379, C₁₂ = 117, C₄₄ = 65.4.", "A polycrystal, by Hill's mean: bulk modulus 204 GPa, shear modulus 86.7 GPa, Young's modulus 228 GPa, Poisson's ratio 0.31."]}, "run_times": {"this_calculation": ["Our DFT code, r²SCAN+U relaxation in a fixed cell for the elastic constants, 9 runs (6 atoms, 240 k-points, spin-polarised): from 11 s (1 step) to 1.9 min (3 steps) on 16 vCPUs, summing to 4.9 min."]}}